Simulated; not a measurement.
{"material": "amorphous As₃₈S₆₂", "nominal_atomic_percent": {"As": 38.0, "S": 62.0}, "how_its_cells_were_made": "A learned potential (a NEP) cooled 6 melts of about 100 atoms (starting temperature 1200 K) at 0.7 K/ps, under 0.3 GPa, and another, PET-MAD, annealed them. VASP, in r²SCAN+rVV10 without spin, then relaxed each glass's atoms and volume at 0 K. The melts were cooled under a load, which was chosen to bring six trial glasses near their measured densities. So fast a quench leaves more disorder than a real glass has, and the composition may really crystallise or unmix.", "cell": "Number 5 of 6. One cell's values scatter about the glass's.", "atoms_in_the_cell": {"As": 38, "S": 62}, "structure": {"method": "A learned potential's quench, last relaxed in r²SCAN+rVV10 by our DFT code.", "cubic_cell_side_angstrom": 13.74, "positions_angstrom": {"As": [[1.09, 7.15, 3.5], [5.0, 13.6, 13.2], [12.68, 4.54, 6.76], [11.36, 2.83, 1.19], [10.75, 11.44, 1.7], [13.6, 6.72, 0.3], [1.32, 0.23, 7.2], [7.45, 4.92, 2.32], [9.71, 4.88, 9.53], [3.65, 2.32, 3.84], [8.29, 2.83, 6.92], [6.63, 8.43, 8.22], [12.52, 10.94, 11.09], [8.93, 10.52, 11.39], [1.34, 0.7, 1.76], [8.45, 5.78, 12.7], [3.03, 7.75, 9.95], [2.27, 5.16, 12.07], [13.15, 7.8, 7.84], [4.05, 12.22, 2.3], [12.21, 5.94, 11.24], [5.23, 5.32, 8.3], [9.16, 13.59, 7.97], [7.6, 7.03, 5.49], [8.17, 13.52, 13.3], [4.47, 10.99, 10.53], [8.37, 8.03, 2.29], [0.07, 10.65, 6.5], [12.37, 9.56, 3.7], [4.13, 10.9, 5.37], [5.15, 0.15, 6.04], [2.66, 4.69, 1.72], [1.97, 3.91, 7.5], [13.04, 0.36, 12.61], [1.84, 10.0, 12.6], [10.3, 1.89, 4.06], [4.3, 2.42, 10.65], [12.08, 1.03, 6.47]], "S": [[1.79, 12.24, 1.94], [11.82, 0.6, 0.77], [4.62, 12.91, 9.1], [9.48, 3.69, 5.21], [6.35, 6.92, 2.57], [0.24, 9.18, 11.14], [13.19, 11.85, 13.09], [3.45, 1.55, 1.69], [0.06, 0.09, 5.33], [1.33, 1.07, 13.24], [12.02, 9.76, 7.63], [8.11, 11.26, 0.39], [4.78, 11.47, 0.3], [10.91, 9.54, 11.88], [11.0, 12.8, 6.97], [4.36, 4.38, 3.23], [13.08, 6.12, 2.41], [3.92, 4.66, 13.55], [3.43, 8.43, 12.09], [13.33, 1.37, 8.31], [3.83, 9.58, 8.81], [6.16, 11.96, 5.44], [2.51, 11.77, 11.34], [0.73, 9.29, 2.86], [1.21, 8.7, 6.74], [0.43, 4.58, 13.3], [5.17, 3.06, 8.63], [10.58, 6.92, 9.97], [8.77, 8.63, 4.46], [3.32, 5.7, 7.12], [2.25, 3.34, 10.61], [8.58, 7.46, 7.51], [5.72, 8.2, 6.14], [7.59, 8.63, 11.2], [9.83, 2.0, 8.42], [2.66, 6.96, 1.85], [0.83, 4.1, 5.53], [8.01, 0.69, 6.15], [12.19, 2.94, 3.32], [7.77, 4.88, 10.71], [11.14, 9.17, 1.8], [7.37, 10.69, 8.3], [1.06, 11.88, 8.12], [4.76, 6.27, 10.33], [7.03, 7.64, 12.88], [9.45, 5.99, 2.2], [6.59, 0.66, 0.89], [6.65, 13.2, 11.64], [9.23, 11.9, 3.34], [5.72, 1.61, 4.32], [3.16, 12.99, 5.16], [9.2, 10.35, 9.13], [11.19, 3.92, 10.98], [11.47, 6.49, 13.32], [7.47, 11.37, 2.31], [9.31, 2.32, 2.01], [0.25, 4.95, 8.58], [7.18, 4.34, 0.11], [4.1, 10.16, 3.23], [12.06, 6.64, 6.18], [12.36, 11.79, 3.31], [3.24, 0.54, 9.77]]}}, "density": {"method": "The volume that VASP's r²SCAN+rVV10 gave after the learned potential's quench.", "known_error": "It was about 4% under the measured density in 32 chalcogenide glasses and films.", "g_per_cm3": 3.09}, "thermal_conductivity": {"method": "Calculated by the harmonic theory of Allen and Feldman, in r²SCAN+rVV10 without spin, by our plane-wave PAW DFT code. That relaxed the cell's atoms again at its volume, to 0.003 eV/Å, and found its force constants by perturbation theory, at 300 eV and Γ. They were interpolated to 4×4×4 wavevectors, with the long-ranged forces of the Born charges. A mode's diffusivity sums its couplings to the others by the heat flux, and we gave that sum's delta function a Gaussian's standard deviation of 0.55 meV, which is four spacings of the lower half of the modes. The modes have Bose–Einstein statistics, and the structure is frozen at every temperature. Anharmonicity, the long free paths of sound waves, any electrons' heat and a film's interfaces are left out.", "known_error": "It usually reads low, and it failed its check on changes. For about 35 chalcogenide glasses and films at room temperature, it gave a median of about 0.75 of the measured value, and 0.6 to 1.15 for eight in ten. Most bulk selenides read about 0.7, as did Ge₂Sb₂Te₅, the best-measured film, while one laboratory's films and two Te-rich glasses mostly read high. It followed the changes among bulk Ge–Ga–Se glasses, but among like tellurides it did worse than assuming none. Other temperatures are unchecked, and many such glasses soften or crystallise below 600 K.", "at_300_k_w_per_m_k": 0.197, "along_x_y_and_z_at_300_k_w_per_m_k": [0.207, 0.2, 0.184], "by_temperature_w_per_m_k": {"100 K": 0.159, "150 K": 0.177, "200 K": 0.188, "250 K": 0.194, "300 K": 0.197, "400 K": 0.201, "500 K": 0.203, "600 K": 0.204}}, "dielectric_response": {"method": "Perturbation theory in r²SCAN+rVV10 by our DFT code, on one shifted k-point, with the ions' part from the harmonic modes at Γ. One soft mode can dominate that part in a cell.", "known_error": "These weren't checked against measurements, and defect levels in a quenched cell's gap can inflate them. In 99 chalcogenide cells the electronic constant was a median 6% above that of a method in VASP, and the static one 9%.", "electronic_dielectric_constant": 6.22, "static_dielectric_constant": 9.11, "mean_born_charges_e": {"As": 1.98, "S": -1.21}}, "run_times": ["r²SCAN+rVV10 relaxation, perturbation theory with a field and Allen–Feldman sums in our DFT code (100 atoms): 649 s on 16 vCPUs (AMD EPYC)."]}